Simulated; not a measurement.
{"formula": "URuAl", "space_group": "P-62m", "property": "magnetic ground state among collinear orders", "method": {"name": "r²SCAN", "program": "dft", "known_error": "On compounds of Ce, Yb and the actinides in our tests, it told rightly whether a magnet has a net moment or is an antiferromagnet in 29 of 41, and gave moments to 30 of 43 that have no magnetic order."}, "notes": ["The moments are spins alone, and a site's is that within a sphere whose radius is about 0.4 of its atom's shortest bond.", "A label such as Ru1 counts that element's sites, in the structure's order.", "The values with spin–orbit coupling rest on a further run, with no atom moved and the spins started along c. All the others leave it out.", "The polarisation is averaged over about 0.1 eV.", "A partly filled 5f shell has several states in r²SCAN, and a calculation can end in one that is up to 0.1 eV per atom above the lowest, with another gap and another ranking of the magnetic orders. In our tests, r²SCAN's volumes for metals with moments on uranium ran from 4% too small to 7% too large.", "The moments on uranium are the spins alone, without the orbital moment, which opposes the spin and is usually as large or larger. The real moments on uranium, and their order, may be quite different, and in many such metals they vanish.", "DFT can miss strong correlation in the 5f bands of uranium, so the real states at the Fermi level may be quite different.", "r²SCAN can give a metal moments that are too large, or that the real one lacks, and can choose the wrong order."], "caution": "Some of these results are doubtful; see the notes after them.", "structure": {"cell": {"a": 6.782, "c": 4.157}, "sites": [["U", "3f", 0.4269, 0, 0], ["Ru", "1a", 0, 0, 0], ["Ru", "2d", "1/3", "2/3", 0.5], ["Al", "3g", 0.7687, 0, 0.5]], "relaxed_in": "r²SCAN", "starting_structure": "a calculated one from the Materials Project"}, "values": {"magnetic_order": "ferromagnetic", "kind_of_order_is_decided_in_this_method": true, "net_moment_μB_per_formula_unit": 2.13, "magnetisation_T": 0.45, "site_moments_μB": {"U": 1.9, "Ru1": -0.09, "Ru2": -0.24}, "spin_polarisation_at_fermi_level_percent": 16, "with_spin_orbit": {"sizes_of_spin_moments_μB": {"U": 1.71, "Ru": {"from": 0.08, "to": 0.21}}, "net_spin_moment_μB_per_formula_unit": 1.94}, "without_it_on_the_same_k_points": {"sizes_of_spin_moments_μB": {"U": 1.9, "Ru": {"from": 0.09, "to": 0.25}}, "net_spin_moment_μB_per_formula_unit": 2.12}, "list_of_orders": [{"order": "parallel spins", "energy_meV_per_magnetic_atom": 0}, {"order": "spins opposed in 2/3 of the U–U pairs at 3.50 Å, all at 4.16 Å and none at 5.01 Å", "energy_meV_per_magnetic_atom": 20}, {"order": "spins opposed in 2/3 of the U–U pairs at 3.50 Å, all at 4.16 Å and 2/3 at 5.01 Å", "energy_meV_per_magnetic_atom": 22}, {"order": "spins opposed in none of the U–U pairs at 3.50 Å, half at 4.16 Å and none at 5.01 Å", "energy_meV_per_magnetic_atom": 23}]}, "measured": ["Measurements find no magnetic order (quoted by Pospíšil et al., arXiv:1412.2904, 2014)."], "ground_state": {"method": "r²SCAN", "program": "dft", "energy_above_hull_meV_per_atom": 47}, "notes_on_the_results": {"notes": ["By their coarse meshes of k-points, the list's energies can be several meV off.", "This is the lowest state found from 11 collinear starts. The list's distances and energies, per U, are from rougher runs with fewer k-points, on the structure relaxed from parallel spins. With the two compared states relaxed and with the full k-points, the best other state lies 19.2 meV per U higher. The list leaves out further states, from +32 up."]}}